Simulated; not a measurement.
{"formula": "ErPtGa", "space_group": "Pnma", "property": "plasma frequency and Fermi velocity", "method": {"name": "r²SCAN", "program": "Our DFT code and BoltzTraP2 26.3.1", "known_error": "In our tests on 28 metals, its plasma frequencies missed the measured ones by 13% in the median and were mostly too high, most of all in the magnets Fe and FeSn, at 1.7 and 2.6 times the measured."}, "notes": ["BoltzTraP2 interpolated the bands from 415 irreducible k-points. The sums over the Fermi surface are at 300 K, without spin–orbit coupling. The plasma frequency is Drude's, unscreened. All electrons are taken to have one mean free path λ, which isn't calculated. Correlations that make electrons heavier are left out.", "The remaining notes are on the crystal's structure and ground state.", "Er is calculated as trivalent, with its 4f electrons held in the core, so their moment and levels are left out. Its PAW file is pslibrary's, regenerated with an added f projector that was set by agreement with VASP.", "The ground state's values with spin–orbit coupling are our DFT code's without it, plus the changes that VASP finds in r²SCAN, since our DFT code can't add it with our PAW files that hold 4f electrons in the core."], "caution": "The crystal's structure or ground state is in some doubt; see the notes after the results.", "values": {"plasma_frequency_eV": 4.23, "rms_fermi_velocity_1e5_m_per_s": 5.27, "resistivity_times_mean_free_path_1e-16_ohm_m2": 15.3, "lowest_plasma_frequency_eV": 3.44, "highest_plasma_frequency_eV": 4.67, "resistivity_times_mean_free_path_along_best_axis_1e-16_ohm_m2": 12.2, "resistivity_times_mean_free_path_along_worst_axis_1e-16_ohm_m2": 23.9}, "structure": {"cell": {"a": 6.809, "b": 4.388, "c": 7.596}, "sites": [["Er", "4c", 0.0141, 0.25, 0.1995], ["Pt", "4c", 0.2754, 0.25, 0.9027], ["Ga", "4c", 0.1737, 0.25, 0.5758]], "relaxed_in": "r²SCAN", "starting_structure": "a calculated one from the Materials Project"}, "ground_state": {"method": "r²SCAN", "program": "our DFT code", "energy_above_hull_meV_per_atom": 0, "magnetic_order_without_4f_moments": "none"}, "notes_on_the_results": {"notes": ["The plasma frequency is 4.67 eV along a, 4.47 along b and 3.44 along c, with a root mean square of 4.23. On their own k-mesh, these sums have 0.47 states per eV and atom at the Fermi level.", "The resistivity times λ is 12.2 × 10⁻¹⁶ Ω m² along a, 13.9 along b and 23.9 along c, with a harmonic mean of 15.3.", "The remaining notes are on the crystal's structure and ground state.", "Learned potentials relaxed some other structures of this formula and put them higher, and DFT didn't calculate them, so one may still be lower."]}, "run_times": {"this_property": ["Our DFT code, r²SCAN single point with band energies, 5 runs (12 atoms, 210 k-points): from 14 s (bands at 69 k-points) to 25 s (bands at 415 k-points) on 16 vCPUs (AMD EPYC), summing to 95 s.", "BoltzTraP2, band interpolation and Boltzmann transport, 3 runs (12 atoms, 8 bands): from 4 s (69 irreducible k-points) to 8 s (415 irreducible k-points) on 4 vCPUs (AMD EPYC), summing to 17 s.", "Together these used 26 vCPU-minutes."]}}